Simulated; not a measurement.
{"property": "migration barrier of a dopant or an impurity", "host": "Si2N2O", "host_structure": "orthorhombic", "guest": "Na", "defect": "interstitial Na", "charge": 1, "unpaired_electrons": 0, "choice_of_charge": "Only this charge was tried. It needn't be the stable one at a given Fermi level.", "definition": "The highest point of the lowest path that was found on which the guest can travel without end in at least one direction, counted from the defect's lowest form (a form is a relaxed local minimum), at a fixed charge and spin. As for diffusion in equilibrium, the path needn't pass through that form, though a guest that starts there has to get out of it first. The guest may take a host atom's site while that atom stays beside it (within 3.3 Å for the lowest form, unless the path has a lower one, and about 4.7 Å on the way, or 0.3 Å more in the larger cell). It leaves out the energy to form the defect, and any trapping at others.", "method": "Plane-wave PAW DFT in our DFT code, on the host's r²SCAN lattice, with the supercell fixed and all atoms free. Forms were relaxed from many starts and joined by climbing-image elastic bands, in r²SCAN at 420 eV, in 80 sites with one mean-value k-point. The search then went on from its low forms and hops in 240 sites with the Γ point. In all it took 70 relaxations and 17 bands in r²SCAN. r²SCAN's barrier is from single points on the deciding structures, at 520 eV with one mean-value k-point. HSE06's adds to each of those the change from r²SCAN to HSE06 in the 80-site cell, where both relaxed the forms and the bands. HSE06 had no search of its own. The barrier has no spin polarisation. Single points at 420 eV, with the searches' k-points, then tested the lowest form and the highest saddle against r²SCAN's triplet and, if that lay under 2.5 eV above, against a start with opposite spins. Warnings about magnetism can come from those. A charged cell has a uniform background, and no correction, which would nearly cancel in a barrier. There is no zero-point, thermal, spin–orbit or added dispersion term.", "known_errors": "Against measured barriers of interstitials, r²SCAN missed 13 in covalent semiconductors, mostly silicon, by 0.11 eV on average (at worst 0.75 too low); 5 of H, Li and He in TiO₂, SnO₂ and In₂O₃ by 0.42 eV on average (at worst 1.15 too low); and 10 loosely measured ones, most in nitrides, by 0.43 eV on average (at worst 1.15 too low). HSE06 did about as well. None was of a halogen or in HfO₂, ZrO₂ or Al₂O₃, and a measured barrier can include trapping or be along a harder direction. The search can miss a lower form or path. A second one, with other random starts and twice the effort, moved 3 of 97 barriers by over 0.1 eV. VASP, on the same structures, came within 0.02 eV of 18 r²SCAN barriers of closed-shell defects in hosts with a gap, on average, and 0.11 at worst.", "migration_barrier_eV": {"r2SCAN": 0.52, "HSE06": 0.51}, "r2SCAN_barrier_is_for_travel": "along [0 0 1]", "directions": {"about": "These are r²SCAN's as relaxed, and those by extent count from form A. Directions and planes are in the conventional cell, and stand for their equivalents, which together may span more dimensions than one path does. All but the lowest had a lighter search, and so are upper bounds.", "r2SCAN_barriers_by_extent_of_travel_eV": {"along [0 0 1]": 0.52}}, "path": {"about": "Structures and energies here are r²SCAN's as relaxed, before the final single points, and energies count from form A. A letter stands for all of a form's copies by symmetry, and a hop may be taken either way. Up to five of the lowest forms are listed, with those on the path. Other atoms than those named may lie well off their sites.", "forms": {"A": {"r2SCAN_energy_eV": 0.0, "is": "Na between the sites. Nearest to the guest are 3 O at 2.26 to 2.59 Å and 2 N at 2.47 Å."}}, "hops": [{"hop": 1, "between": ["A", "A"], "largest_moves": "Na by 2.8 Å", "r2SCAN_energies_along_it_eV": [0.0, 0.15, 0.47, 0.52, 0.37, 0.12, 0.0], "is_the_highest": true}], "a_sequence_of_hops_that_repeats": [1], "at_the_highest_saddle": "Nearest to the guest are 2 O at 2.10 to 2.16 Å and 2 N at 2.57 Å."}, "r2SCAN_as_relaxed_by_sites_in_the_supercell_eV": {"80": 0.5, "240": 0.52, "80, for the larger cell's form and saddle": 0.5}, "structures": {"about": "The cells are the host's r²SCAN ones. The atoms are those within 4.5 Å of the guest, in Å from it, as r²SCAN relaxed them. The saddle needn't lie beside the lowest form.", "space_group": "Cmc2_1 (36)", "conventional_cell_ang": [[8.884, 0.0, 0.0], [0.0, 5.501, 0.0], [0.0, 0.0, 4.856]], "supercell_ang": [[8.884, 11.003, 0.0], [8.884, -11.003, 0.0], [8.884, 0.0, -14.568]], "lowest_form": ["Na 0.00 0.00 0.00", "O 0.00 2.26 -0.09", "O 0.00 -0.92 2.23", "N 1.94 -1.39 -0.62", "N -1.94 -1.39 -0.62", "O 0.00 -0.89 -2.44", "N 2.47 1.33 -0.63", "N -2.47 1.33 -0.63", "Si 2.92 -0.16 0.13", "Si -2.92 -0.16 0.13", "N 2.48 -0.01 1.79", "N -2.48 -0.01 1.79", "Si 1.59 2.62 0.13", "Si -1.59 2.62 0.13", "Si 1.59 -1.26 -2.31", "Si -1.59 -1.26 -2.31", "O 0.00 -3.19 -0.12", "Si 1.58 -1.27 2.56", "Si -1.58 -1.26 2.56", "Si 1.58 -2.92 0.13", "Si -1.59 -2.92 0.13", "N 1.95 2.74 1.80", "N -1.95 2.74 1.80", "N 1.95 -2.77 1.80", "N -1.95 -2.77 1.80", "N 2.50 -0.02 -3.06", "N -2.50 -0.02 -3.06", "Si 2.87 1.50 -2.31", "Si -2.87 1.50 -2.31", "Si 2.88 1.50 2.56", "Si -2.88 1.50 2.56"], "highest_saddle": ["Na 0.00 0.00 0.00", "O 0.00 1.70 1.23", "O 0.00 -1.71 -1.32", "N -2.41 0.65 0.63", "N 2.41 0.65 0.63", "Si -1.61 -2.02 -1.07", "Si 1.61 -2.02 -1.07", "N -1.91 -2.08 0.63", "N 1.91 -2.08 0.63", "Si -1.61 1.96 1.43", "Si 1.61 1.96 1.43", "N -2.47 -0.71 -1.79", "N 2.47 -0.71 -1.79", "Si -2.87 0.80 -1.04", "Si 2.87 0.80 -1.04", "Si -2.86 -0.85 1.40", "Si 2.86 -0.85 1.40", "N -1.91 2.03 -1.78", "N 1.91 2.03 -1.78", "O 0.00 -1.61 3.55", "N -1.98 3.43 0.64", "N 1.98 3.43 0.64", "N -2.49 -0.70 3.06", "N 2.49 -0.70 3.06", "O 0.00 1.55 -3.71", "Si -1.58 3.56 -1.03", "Si 1.58 3.56 -1.03", "O 0.00 3.88 -1.25", "O 0.00 -3.94 1.14", "Si -1.57 -3.61 1.39", "Si 1.57 -3.61 1.39", "N -1.97 2.07 3.09", "N 1.97 2.07 3.09", "Si -1.57 1.90 -3.47", "Si 1.57 1.90 -3.47", "N -1.97 -3.50 -1.81", "N 1.97 -3.50 -1.81"]}, "warnings_in_any_run_including_those_set_aside": {"cutoff_below_recommended": "The cutoff of 420 eV is below the recommended 500 eV.", "lost_moment": "An atom or the cell lost its initial magnetic moment."}, "run_times": ["a first look at one charge, with several r²SCAN relaxations side by side, in our DFT code (81 atoms): 118 s on 16 vCPUs (AMD EPYC).", "a stretch of the search, which is many r²SCAN relaxations and elastic bands, in our DFT code, 2 runs (81 to 241 atoms): 1,099 to 1,365 s each on 16 vCPUs (AMD EPYC).", "r²SCAN single point, in our DFT code, 2 runs (81 atoms): 15 to 18 s each on 16 vCPUs (AMD EPYC).", "r²SCAN single point, at the higher cutoff and on the finer mesh, in our DFT code, 2 runs (241 atoms): 38 to 48 s each on 16 vCPUs (AMD EPYC).", "relaxations in r²SCAN and then in HSE06, in our DFT code (81 atoms): 53 s on 16 vCPUs (AMD EPYC).", "elastic bands in r²SCAN and then in HSE06, with their ends' relaxations, in our DFT code (81 atoms): 188 s on 16 vCPUs (AMD EPYC).", "HSE06 single point, in our DFT code (81 atoms): 43 s on 16 vCPUs (AMD EPYC).", "r²SCAN single points that test a closed shell against spin-polarised states, in our DFT code, 3 runs (81 to 241 atoms): 27 to 77 s each on 16 vCPUs (AMD EPYC)."]}